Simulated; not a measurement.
{"formula": "ZrTi2Pd4As4", "space_group": "Pm", "property": "electric field gradients and quadrupole couplings", "method": {"name": "r²SCAN", "program": "dft", "known_error": "In our tests on 74 crystals, 83 quadrupole couplings of various elements lay typically 10% from the measured ones, and within 25% four times in five, though small ones can be far off."}, "notes": ["The gradients are for atoms at rest. Vzz is the tensor's principal value of largest size. A coupling is the size of eQVzz/h, for the isotope's tabulated quadrupole moment Q (Stone, IAEA, INDC(NDS)-0833, 2021). A site's number counts its element's sites in the structure's order."], "caution": "Some of these results are doubtful; see the notes after them.", "values": {"sites": {"Zr": {"Vzz_1e21_V_per_m2": 4.22, "asymmetry": 0.84, "isotope": "91Zr", "quadrupole_coupling_size_MHz": 17.9, "highest_NQR_line_MHz": 4.87}, "Ti1": {"Vzz_1e21_V_per_m2": -1.59, "asymmetry": 0.03, "isotope": "49Ti", "quadrupole_coupling_size_MHz": 9.51, "highest_NQR_line_MHz": 2.04}, "Ti2": {"Vzz_1e21_V_per_m2": -2.12, "asymmetry": 0.07, "isotope": "49Ti", "quadrupole_coupling_size_MHz": 12.6, "highest_NQR_line_MHz": 2.71}, "Pd1": {"Vzz_1e21_V_per_m2": null}, "Pd2": {"Vzz_1e21_V_per_m2": null}, "Pd3": {"Vzz_1e21_V_per_m2": null}, "Pd4": {"Vzz_1e21_V_per_m2": null}, "As1": {"Vzz_1e21_V_per_m2": 8.49, "asymmetry": 0.29, "Vzz_axis": "towards a neighbouring Pd", "isotope": "75As", "quadrupole_coupling_size_MHz": 63.9, "highest_NQR_line_MHz": 32.4}, "As2": {"Vzz_1e21_V_per_m2": -4.61, "asymmetry": 0.92, "Vzz_axis": "at 58° to its shortest bond (to Pd)", "isotope": "75As", "quadrupole_coupling_size_MHz": 34.7, "highest_NQR_line_MHz": 19.6}, "As3": {"Vzz_1e21_V_per_m2": -3.67, "asymmetry": 0.11, "Vzz_axis": "along b", "isotope": "75As", "quadrupole_coupling_size_MHz": 27.6, "highest_NQR_line_MHz": 13.8}, "As4": {"Vzz_1e21_V_per_m2": -13.3, "asymmetry": 1.0, "isotope": "75As", "quadrupole_coupling_size_MHz": 99.9, "highest_NQR_line_MHz": 57.7}}}, "structure": {"cell": {"a": 6.413, "b": 3.866, "c": 7.617, "beta": 90.59}, "sites": [["Zr", "1a", 0, 0, 0], ["Ti", "1b", 0.0846, 0.5, 0.379], ["Ti", "1b", 0.5775, 0.5, 0.5043], ["Pd", "1a", 0.3942, 0, 0.2527], ["Pd", "1a", 0.9037, 0, 0.6282], ["Pd", "1b", 0.1795, 0.5, 0.7485], ["Pd", "1b", 0.6853, 0.5, 0.1236], ["As", "1a", 0.3139, 0, 0.5699], ["As", "1a", 0.7995, 0, 0.3194], ["As", "1b", 0.2854, 0.5, 0.0695], ["As", "1b", 0.7543, 0.5, 0.8029]], "relaxed_in": "r²SCAN", "starting_structure": "a calculated one from the Open Quantum Materials Database"}, "ground_state": {"method": "r²SCAN", "program": "dft", "energy_above_hull_meV_per_atom": 2, "magnetic_order": "none"}, "notes_on_the_results": {"notes": ["In 10²¹ V/m², Vzz comes out as +1.51 (asymmetry 0.52) at Pd1, +2.25 (asymmetry 0.48) at Pd2, −2.43 (asymmetry 0.44) at Pd3 and −3.24 (asymmetry 0.24) at Pd4. That isn't given as a value, since it's what is left of large parts that cancel, on which our codes have disagreed.", "By Löwdin's projections, As1's p orbital along the axis of Vzz holds 1.22 electrons, and the two across it 1.31 each on average; As2's p orbital along the axis of Vzz holds 1.33 electrons, and the two across it 1.30 each on average; As4's p orbital along the axis of Vzz holds 1.33 electrons, and the two across it 1.20 each on average. These counts move charge from anions to cations, so they compare only between sites with like neighbours, and to about 0.03 electron. In our tests an imbalance of under 0.2 electron followed the gradient poorly.", "At Zr, Ti1 and Ti2, a coarser mesh of k-points may change the gradient by up to a quarter, or by 0.04 × 10²¹ V/m² where it is small.", "Where the asymmetry is near 1, Vzz's sign and axis say little."]}, "run_times": {"this_property": ["r²SCAN single point with electric field gradients, 2 runs (11 atoms): 25 s (480 k-points) and 46 s (1,008 k-points) on 16 vCPUs (AMD EPYC).", "r²SCAN single point (11 atoms, 480 k-points): 34 s on 16 vCPUs (AMD EPYC).", "Together these used 28 vCPU-minutes."]}}